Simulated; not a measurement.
{"formula": "Y3CuGeS7", "space_group": "P6_3", "property": "point defect", "of": {"defect": "Sb on Ge's site"}, "method": {"name": "HSE06 supercell at one k-point, with the atoms held where r²SCAN left them after a search in PBEsol, and corrected for its size", "program": "VASP 6.6.1, with our DFT code for the band gap and the permittivities, and pydefect 0.10.1 for the correction"}, "notes": ["Charges from +1 to −1 were calculated, in a supercell of 48 atoms whose images lie 9.8 Å apart. There, at one mean-value k-point, away from Γ, VASP relaxed eleven defect structures with PBEsol, and then, with r²SCAN, the best at each charge that the defect held. A relaxation stops, often at its first step in the second functional, once it is predicted to gain under 4 meV more in the first or 8 meV in the second, and that gain is counted. One that runs out of steps may have up to 50 meV left. The size correction (after Kumagai and Oba) uses a static permittivity of 14.6 to 16.4 by axis.", "Only the nearest neighbours are listed, so longer bonds may be left out.", "The remaining notes are on the crystal's structure and ground state.", "r²SCAN puts Cu's and Ag's filled d levels too high, so such a compound's gap is typically 0.6 to 1.1 eV too narrow, and can close."], "caution": "Some of these results are doubtful; see the notes after them.", "structure": {"cell": {"a": 9.844, "c": 5.855}, "sites": [["Y", "6c", 0.1359, 0.3582, 0], ["Cu", "2a", 0, 0, 0.0673], ["Ge", "2b", "1/3", "2/3", 0.4185], ["S", "2b", "1/3", "2/3", 0.7929], ["S", "6c", 0.0987, 0.577, 0.2593], ["S", "6c", 0.1013, 0.2581, 0.5462]], "relaxed_in": "r²SCAN", "starting_structure": "a calculated one from the Materials Project"}, "values": {"host_band_gap_eV": 2.86, "stable_charges": [1, 0, -1], "transition_levels": [{"charges": "+1/0", "above_valence_band_eV": 1.67, "below_conduction_band_eV": 1.19}, {"charges": "0/-1", "above_valence_band_eV": 1.73, "below_conduction_band_eV": 1.13}]}, "ground_state": {"method": "r²SCAN", "program": "our DFT code", "energy_above_hull_meV_per_atom": 0, "magnetic_order": "none"}, "notes_on_the_results": {"notes": ["VASP then ran HSE06 on three of the defect's structures and on the perfect cell, with the atoms held. Those are the states that were stable in r²SCAN or might become so, and the hybrid hasn't tested any other charge. The valence-band top is the perfect cell's highest level, moved by r²SCAN's step from its k-point to the true top, and the gap of 2.9 eV is HSE06's by our DFT code.", "As the Fermi level rises through the gap, the defect's charge goes from +1 to 0, then −1. (+1/0) lies 1.67 eV above the valence-band top and 1.19 eV below the conduction-band bottom. (0/−1) lies 1.73 eV above the valence-band top and 1.13 eV below the conduction-band bottom.", "Counting from the valence-band top, the study from r²SCAN's energies, in the same gap, has (+1/0) at 1.59 eV; (0/−1) at 1.76 eV.", "At a charge of +1, it has 4 S at 2.33 to 2.37 Å, where Ge had 4 S at 2.19 to 2.22 Å. At a charge of 0, with one unpaired electron and 74% of the atoms' spin on three S and one Sb, it has 4 S at 2.45 Å, where Ge had 4 S at 2.19 to 2.22 Å. At a charge of −1, it has 4 S at 2.52 to 2.56 Å, where Ge had 4 S at 2.19 to 2.22 Å, and lies 0.4 Å off the site.", "The charge 0 is stable by only 0.03 eV, which is within this method's error, so it may not be stable at all. HSE06 often makes so wide a gap too narrow, by a few tenths of an eV or, in the widest, by over 2 eV, so levels may lie further from one edge or both than is given, and one just inside the true gap may be missed."], "on_the_method": {"known_error": "Twenty donors' levels were 0.13 eV from measured ones on average, but the eight deeper than 0.1 eV were 0.3 off and the worst 1.2."}}, "run_times": {"this_property": ["Our DFT code, r²SCAN single point (24 atoms, 36 k-points): 18 s on 4 vCPUs (AMD EPYC).", "Our DFT code, HSE06 single point with band energies (24 atoms, 36 k-points, bands at 3 k-points): 3.8 min on 16 vCPUs (AMD EPYC).", "Our DFT code, r²SCAN single point with band energies (24 atoms, 45 k-points, bands at 4 k-points): 28 s on 4 vCPUs (AMD EPYC).", "Our DFT code, r²SCAN DFPT Γ-point phonons, permittivity and Born charges with their ground state (24 atoms, 45 k-points, further k-points of its own for the field's response): 2.0 min on 16 vCPUs (AMD EPYC).", "pydefect, finite-size charge corrections, 12 runs: 2 to 3 s each on 4 vCPUs, summing to 26 s.", "Its runs, timed or not, include those on the perfect crystal, and the semilocal search for the defect's structures."]}}